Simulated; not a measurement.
{"fragment": "H2", "formula": "H2", "covered_by": "N(CH3)2*, 4 in the cell, or 4.3 a nm²", "face": "NiAl(110)", "about": "Part of a network of reactions for the thermal atomic layer deposition of NiAl on itself. The slab was cut from the crystal at rev-vdW-DF2's lattice (a = 2.881 Å), and is 6.2 Å thick, with its lowest 50% of atoms held and Al and Ni outermost. In rev-vdW-DF2 it had the lowest surface energy of 8 endings of 5 low-index faces that aren't polar, each in its smallest cell, at chemical potentials midway between those of the film's equilibria with its two neighbouring solids. In rev-vdW-DF2's tests of this slab with Cl, CO and an adatom, a finer k-mesh than the energies' moved an energy of adsorption by up to 0.02 eV (1.2%), a wider cell (where the site was the same) by 0.01 eV (1.1%), and more held layers by 0.04 eV (2.9%), where the percentages are of those energies' mean size.", "method": "Plane-wave PAW DFT in our DFT code. rev-vdW-DF2 made the structures and vibrations, from starts that learned potentials proposed, and r²SCAN+rVV10, optB88-vdW and RPBE are single points on those structures. optB88-vdW is close kin to rev-vdW-DF2, so their agreement shows little. RPBE has no dispersion, so it binds large fragments too weakly, to the slab and to each other. A star marks what is adsorbed. Energies are electronic, with no zero-point energy unless they say so. PET-MAD ran with D3 dispersion. The slab is Al32Ni32, with its lowest 32 atoms held, in a cell of 0.94 nm² by 25 Å, with a dipole correction. Its k-mesh is 2×2 shifted for structures and 3×3 for energies, which are extrapolated from a Gaussian smearing of 0.2 eV. Each energy had a search for lower electronic states. rev-vdW-DF2's also tested for a magnet, and the other methods have spin only where it found one. In a bond or a structure the slab's atoms are marked (s) and the layer's (l), and z is from the slab's highest atom under the layer alone. Atoms count as bonded within 1.22 times the sum of their covalent radii plus 0.1 Å, and hollows of different stacking aren't told apart. Wavenumbers are with the slab held still, so by the reduced mass the stretch of a bond to one of its atoms is too low, by up to about half where that atom is much the lighter. The layer is held still too, so the stretch of a heavy atom's bond to one of its light atoms can be several times too low. The layer's copies are spectators, and whatever the equation names is added to them. Every structure has that same count, which stay whole on the slab but are arranged anew, and its energy is taken against the layer alone, as its own search arranged it, which needn't be the lowest way. What is added can squeeze the spectators into the rest of a small cell, which can cost more than on a wide face at this coverage. Only a metal atom that is added, bare or in a complex, may bond to spectators, and not if one of its ligands is their like. Any other bond to one counts as another species, and so as another step. Whether such a layer would form, or last at a process's temperature, isn't tested here.", "the_layer_alone_in_rev-vdW-DF2": {"copies_by_their_bonds": {"N to 1 Al and 1 Ni": 2, "N to 1 Al": 2}}, "known_errors": ["Against 9 binding energies of H, O and small molecules on Ru, Rh and Ir, derived from measurements, the mean absolute error was 0.33 eV (29% of the mean size) in rev-vdW-DF2, 0.49 (43%) in r²SCAN+rVV10, 0.33 (29%) in optB88-vdW and 0.29 (25%) in RPBE. In rev-vdW-DF2, all of them were too strong. RPBE's error is mostly that of NH₃ and two alkanes, which it binds too weakly or not at all. In rev-vdW-DF2, 7 differences between them of over 0.2 eV (0.61 on average) were 25% off, and 100% had the right sign. So rev-vdW-DF2 missed our pass mark (0.2 eV and 25%, with differences under 50% off and 85% right in sign). Trends between faces are barely tested. No measured case had a halogen, a precursor or a large ligand, or was on Mo or a compound.", "That check is of clean faces. Among spectators only two values were checked, water's binding among O on Ru and CO's barrier to burning among O on Rh (with 0.44 of a layer, against the measured 0.5), and the mean absolute error was 0.18 eV (20% of the mean size) in rev-vdW-DF2, 0.33 (37%) in r²SCAN+rVV10, 0.18 (21%) in optB88-vdW and 0.27 (30%) in RPBE. These are too few for a pass.", "A lower arrangement may exist. A fragment that is no step's reactant has seldom had such a start.", "Of 161 random states and tops on covered faces, a search twice as long from another seed found one lower by over 0.1 eV for 29 (18%), by 1.12 eV at most, and only a higher one for 25. It found one for 1 of the 2 that had none.", "In 14 random cases with no spin in the narrower cells, VASP's r²SCAN+rVV10 gave the saddles' heights over their two ends within 0.008 eV of this program's on average (1.0% of their mean size), and 0.04 eV at worst."], "search": "The learned potential PET-MAD relaxed 56 starts, and then 48 changes to the lowest. The starts brought the free molecule down onto the layer or into a hole in it, or took its poses from the clean face, so a lower form may lie behind a barrier. Another learned potential relaxed the lowest again. DFT relaxed 5 of the proposed structures.", "reaction": "H2(g) → H2*", "its_energy_eV": {"covered": {"rev-vdW-DF2": -0.06, "r²SCAN+rVV10": -0.05, "optB88-vdW": -0.09, "RPBE": 0.02, "range": "0.11 eV, of values near zero (0.04 eV without RPBE)", "signs": "too near zero to tell"}, "clean": {"rev-vdW-DF2": -0.04, "r²SCAN+rVV10": -0.04, "optB88-vdW": -0.05, "RPBE": 0.01}}, "rise_from_the_clean_face_eV": {"rev-vdW-DF2": -0.02, "r²SCAN+rVV10": -0.02, "optB88-vdW": -0.03, "RPBE": 0.01, "range": "0.04 eV, of values near zero (0.01 eV without RPBE)", "signs": "too near zero to tell"}, "in_rev-vdW-DF2": {"bonded": "it lies clear of the slab", "bonded_on_the_clean_face": "no bond to the slab", "bonds_to_the_slab_Å": "none, and the nearest contact is 4.91 Å", "own_bonds_Å": {"H1–H2": 0.75}, "bader_charge_e": -0.0, "bader_charges_e": {"H1": -0.0, "H2": 0.0}, "work_function_eV": {"the_layer_alone": 3.81, "with_it": 3.8}, "wavenumbers_cm-1": "33 101 111 136 144 4281", "to_the_nearest_spectators_Å": ["H2–H(l) 2.75", "H2–H(l) 2.77", "H2–H(l) 2.77"], "structure_Å": "H1 0.00 0.00 4.59; H2 0.22 -0.60 4.20; H(l) -1.89 -0.78 2.43; H(l) 2.23 0.38 2.56; H(l) 1.45 -2.95 3.38"}, "run_times": ["a search for a fragment's layers with the learned potential PET-MAD (136 atoms): 2,649 s on 16 vCPUs (AMD EPYC).", "anneals by molecular dynamics, and relaxations with a learned potential, and not DFT (100 atoms): 107 s on one shared H100.", "relaxations with a learned potential, and not DFT, 2 runs (100 to 102 atoms): 1 to 2 s each on one shared H100.", "rev-vdW-DF2 relaxation of a slab in our DFT code, 10 runs (100 to 102 atoms): 70 to 223 s each on 16 vCPUs (AMD EPYC, Intel Xeon).", "rev-vdW-DF2 single point on a slab in our DFT code, with a search for lower electronic states, 6 runs (100 to 102 atoms): 18 to 675 s each on 16 vCPUs (AMD EPYC, Intel Xeon).", "a search for a fragment's poses with the learned potential PET-MAD (66 atoms): 73 s on 16 vCPUs (AMD EPYC).", "a search for a fragment's poses among spectators with the learned potential PET-MAD (102 atoms): 779 s on 16 vCPUs (AMD EPYC).", "r²SCAN+rVV10 single point on a slab in our DFT code, with a search for lower electronic states, 4 runs (100 to 102 atoms): 91 to 346 s each on 16 vCPUs (AMD EPYC, Intel Xeon).", "optB88-vdW single point on a slab in our DFT code, with a search for lower electronic states, 4 runs (100 to 102 atoms): 29 to 62 s each on 16 vCPUs (AMD EPYC).", "RPBE single point on a slab in our DFT code, with a search for lower electronic states, 4 runs (100 to 102 atoms): 23 to 56 s each on 16 vCPUs (AMD EPYC, Intel Xeon).", "rev-vdW-DF2 force constants of an adsorbate by finite differences in our DFT code (102 atoms): 193 s on 16 vCPUs (AMD EPYC).", "rev-vdW-DF2 relaxation with a molecule's height held in our DFT code, with the learned potential PET-MAD choosing the steps, 2 runs (102 atoms): 74 to 172 s each on 16 vCPUs (Intel Xeon)."]}